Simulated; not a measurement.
{"formula": "SrCuInSe3", "space_group": "P2_1/m", "property": "orbital make-up of the electronic states", "method": {"name": "r²SCAN+rVV10, with Löwdin's projections of the states", "program": "our DFT code", "known_error": "In our tests on 61 crystals, our DFT code and VASP agreed within 0.05 eV on a centre and 1 point on a share nine times in ten, but another choice of orbitals often changes a share by 10 to 60% of itself, and typically moves a centre by 0.1 eV, or by 0.3 for an early metal's d and 0.7 for a metal's p."}, "notes": ["Our DFT code projects the states on free atoms' orbitals, made orthogonal by Löwdin's method, and our own script averages over energy, so counts and shares are approximate.", "A shell's centre is the mean energy of the middle 80% of its filled states, over all its element's atoms, and its marks are the means around their 10% and 90% points. Its count includes its share of the bonds, so a formally empty shell has one too.", "Energies are from the valence-band top, and states are counted down to −12 eV, or −17 for In 5s, In 5p and Se 4p. A shell may have gaps between its marks, so its centre is a mean and needn't be a level. Weight in a distant band can pull a mark far out, and the centre too.", "The shares of the highest filled and the lowest empty state are means over any states that are degenerate with them. Those within 0.3 eV can differ, since a flatter band nearby can outweigh that state.", "The rest of the states lies in shells that aren't named, such as most elements' outer s, or in no orbital, as between the atoms. At the lowest empty state it is so large that the named shells are a poor description. Most metals' empty p shells aren't projected on, so their neighbours' counts and shares take in part of that weight.", "The empty d shell of Sr is projected on for the shares, and not for the counts.", "The d shell of Sr is wide enough to take in part of the neighbours' states, so its weight in the filled states can be too high.", "These states are calculated without spin–orbit coupling, which would split In 5p and Se 4p.", "The remaining notes are on the crystal's structure and ground state.", "r²SCAN+rVV10 puts Cu's and Ag's filled d levels too high, so such a compound's gap is typically 0.6 to 1.1 eV too narrow, and can close."], "values": {"filled_shells": {"Cu 3d": {"electrons_per_atom": 9.8, "centre_eV": -2.14, "lower_mark_eV": -3.7, "upper_mark_eV": -0.9}, "In 5s": {"electrons_per_atom": 1.0, "centre_eV": -6.7, "lower_mark_eV": -12.5, "upper_mark_eV": -3.9}, "In 5p": {"electrons_per_atom": 1.6, "centre_eV": null, "lower_mark_eV": null, "upper_mark_eV": -2.7}, "Se 4p": {"electrons_per_atom": 4.9, "centre_eV": -3.12, "lower_mark_eV": -5.5, "upper_mark_eV": -1.1}}, "shares_within_0.3_eV_of_the_valence_band_top_percent": {"Se 4p": 52, "Cu 3d": 42, "Sr 4d": 3, "the rest": 2}, "shares_within_0.3_eV_of_the_conduction_band_bottom_percent": {"In 5s": 36, "Se 4p": 27, "Sr 4d": 16, "Cu 3d": 2, "In 5p": 1, "the rest": 19}, "shares_of_the_highest_filled_state_percent": {"Se 4p": 56, "Cu 3d": 41, "Sr 4d": 2, "the rest": 1}, "shares_of_the_lowest_empty_state_percent": {"In 5s": 35, "Se 4p": 14, "Sr 4d": 7, "Cu 3d": 1, "the rest": 43}}, "structure": {"cell": {"a": 8.383, "b": 4.06, "c": 8.783, "beta": 103.79}, "sites": [["Sr", "2e", 0.1845, 0.25, 0.2462], ["Cu", "2e", 0.065, 0.25, 0.574], ["In", "2e", 0.6677, 0.25, 0.153], ["Se", "2e", 0.1084, 0.25, 0.8641], ["Se", "2e", 0.5625, 0.25, 0.8388], ["Se", "2e", 0.7683, 0.25, 0.4693]], "relaxed_in": "r²SCAN+rVV10", "starting_structure": "a calculated one from the Open Quantum Materials Database"}, "ground_state": {"method": "r²SCAN+rVV10", "program": "our DFT code", "energy_above_hull_meV_per_atom": 44, "magnetic_order": "none"}, "notes_on_the_results": {"notes": ["Part of In 5p lies far down, among the s bands, which pull its lower mark down to −13.5 eV, and can pull its centre too, which comes out at −6.72 eV, so neither is given as a value."]}, "run_times": {"this_property": ["Our DFT code, r²SCAN+rVV10 single point with density of states, 2 runs (12 atoms, 112 k-points, 686-point k-mesh for the density of states): 34 to 44 s each on 16 vCPUs (AMD EPYC).", "Of these, the runs added for the analysis of the shells (methods run: r²SCAN+rVV10) used 9.1 vCPU-minutes.", "Of these, the runs added for the analysis of the band edges (methods run: r²SCAN+rVV10) used 12 vCPU-minutes.", "A calculation may also rest on runs that weren't added for it."]}}